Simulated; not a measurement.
{"formula": "GeSe", "space_group": "R3m", "property": "band gap under pressure", "method": {"name": "r²SCAN, from cells of slightly less and more volume with the shape and atoms relaxed, at 0 K", "program": "dft", "known_error": "In our tests of r²SCAN on nine mostly stiff crystals without moments, the gap's dE/d ln V was on average 1.0 eV from the measured one and its dE/dP 7 meV per GPa, though a soft crystal's error per GPa can be many times that."}, "caution": "Some of these results are doubtful; see the notes after them.", "structure": {"cell": {"a": 3.914, "c": 10.776}, "sites": [["Ge", "3a", 0, 0, 0], ["Se", "3a", 0, 0, 0.4569]], "relaxed_in": "r²SCAN", "starting_structure": "a calculated one from the Alexandria database"}, "values": {"gap_slope_with_pressure_meV_per_GPa": null, "gap_slope_with_log_volume_eV": null, "least_direct_gap_slope_with_log_volume_eV": null, "hydrostatic_bulk_modulus_GPa": null}, "ground_state": {"method": "r²SCAN", "program": "dft", "energy_above_hull_meV_per_atom": 68, "band_gap_eV": 0.46, "magnetic_order": "none"}, "notes_on_the_results": {"notes": ["With 2% less and more volume (steps of 0.02 in ln V), and the shape and atoms relaxed, the pressure changes by +0.53 and −0.41 GPa, which is a bulk modulus of 23.5 GPa. Each 1% of volume changes a by 0.01% and c by 0.99%. Since layers, chains and molecules are too easily squeezed without dispersion forces, that modulus can't be trusted, and nor can a slope per GPa, so neither counts as a result.", "The r²SCAN gap changes by +33 meV when squeezed and by −18 meV when stretched. Those make no single slope. The squeezed side alone gives a dE/d ln V of −1.66 eV and the stretched side −0.88, and neither counts as a result.", "The least direct gap changes by −70 meV when squeezed and by +80 meV when stretched. Those make no single slope. The squeezed side alone gives a dE/d ln V of 3.51 eV and the stretched side 4.01, and neither counts as a result.", "The remaining notes are on the crystal's structure and ground state.", "Another structure of this formula, one from Alexandria in space group R-3m, lies 64 meV per atom below the crystal.", "Another structure of this formula, a measured one (COD 1528768) in space group Pnma, lies 31 meV per atom below the crystal.", "In r²SCAN, a gap as narrow as this crystal's is often half the real one, or less."]}, "run_times": {"this_property": ["r²SCAN relaxation in a fixed cell, 7 runs (2 atoms, 800 k-points): from 13 s (1 step) to 24 s (4 steps) on 4 vCPUs (Intel Xeon), summing to 2.1 min.", "r²SCAN single point with band energies, 3 runs (2 atoms, 448 k-points, bands at 62 k-points): 8 s each on 4 vCPUs (Intel Xeon), summing to 24 s.", "Together these used 9.9 vCPU-minutes."]}}